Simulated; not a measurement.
{"formula": "YMg3Cu", "space_group": "Cmmm", "property": "plasma frequency and Fermi velocity", "method": {"name": "r²SCAN", "program": "The DFT code and BoltzTraP2 26.3.1", "known_error": "In our tests on 28 metals, its plasma frequencies missed the measured ones by 13% in the median and were mostly too high, most of all in the magnets Fe and FeSn, at 1.7 and 2.6 times the measured."}, "notes": ["BoltzTraP2 interpolated the bands from 432 irreducible k-points. The sums over the Fermi surface are at 300 K, without spin–orbit coupling. The plasma frequency is Drude's, unscreened. All electrons are taken to have one mean free path λ, which isn't calculated. Correlations that make electrons heavier are left out."], "structure": {"cell": {"a": 8.252, "b": 12.167, "c": 4.342}, "sites": [["Y", "4i", 0, 0.2928, 0], ["Mg", "2a", 0, 0, 0], ["Mg", "2c", 0.5, 0, 0.5], ["Mg", "8q", 0.1957, 0.128, 0.5], ["Cu", "4g", 0.3151, 0, 0]], "relaxed_in": "r²SCAN", "starting_structure": "a calculated one from the Alexandria database"}, "values": {"plasma_frequency_eV": 3.76, "rms_fermi_velocity_1e5_m_per_s": 4.75, "resistivity_times_mean_free_path_1e-16_ohm_m2": 18.2, "lowest_plasma_frequency_eV": 2.79, "highest_plasma_frequency_eV": 4.97, "resistivity_times_mean_free_path_along_best_axis_1e-16_ohm_m2": 11.6, "resistivity_times_mean_free_path_along_worst_axis_1e-16_ohm_m2": 28.6}, "ground_state": {"method": "r²SCAN", "program": "dft", "energy_above_hull_meV_per_atom": 22, "magnetic_order": "none"}, "notes_on_the_results": {"notes": ["The plasma frequency is 4.97 eV along c, 3.16 along a and 2.79 along b, with a root mean square of 3.76. On their own k-mesh, these sums have 0.52 states per eV and atom at the Fermi level.", "The resistivity times λ is 11.6 × 10⁻¹⁶ Ω m² along c, 23.1 along a and 28.6 along b, with a harmonic mean of 18.2."]}, "run_times": {"this_property": ["r²SCAN single point with band energies, 5 runs (10 atoms, 224 k-points): from 9 s (bands at 72 k-points) to 16 s (bands at 320 k-points) on 16 vCPUs (AMD EPYC), summing to 61 s.", "BoltzTraP2, band interpolation and Boltzmann transport, 3 runs (10 atoms, 7 bands): from 4 s (72 irreducible k-points) to 8 s (432 irreducible k-points) on 4 vCPUs (AMD EPYC), summing to 18 s.", "Together these used 17 vCPU-minutes."]}}